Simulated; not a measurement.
{"formula": "Na3SmBr6", "space_group": "R-3", "property": "point defect", "of": {"defect": "interstitial Br"}, "method": {"name": "r²SCAN+rVV10 supercell at one k-point, searched from several starting structures in PBEsol, corrected for its size, and set against HSE06's band edges", "program": "VASP 6.6.1, with our DFT code for the band edges and the permittivity, and pydefect 0.10.1 for the correction"}, "notes": ["Charges from +3 to −1 were calculated, in a supercell of 50 atoms whose images lie 10.8 Å apart. There, at one mean-value k-point, away from Γ, VASP relaxed 16 defect structures with PBEsol, and then, with r²SCAN+rVV10, the best at each charge that the defect held. A relaxation stops, often at its first step in the second functional, once it is predicted to gain under 4 meV more in the first or 8 meV in the second, and that gain is counted. One that runs out of steps may have up to 50 meV left. The size correction (after Kumagai and Oba) uses a static permittivity of 5.7 to 7.9 by axis.", "Each charge's spin was chosen at a k-point that splits degenerate levels, and in PBEsol unless another came close there, so a higher one may be the true one. Only its likeliest places were calculated, so a lower one may have been missed. Only the nearest neighbours are listed, so longer bonds may be left out.", "The remaining notes are on the crystal's structure and ground state.", "Sm is calculated as trivalent, with its 4f electrons held in the core, so their moment and levels are left out. Its PAW file is pslibrary's, regenerated with an added f projector that was set by agreement with VASP.", "Sm's empty 4f level may really lie below the conduction band, and narrow the gap.", "The gap in r²SCAN+rVV10 is usually too narrow, unless a real 4f level lies inside it."], "caution": "Some of these results are doubtful; see the notes after them.", "structure": {"cell": {"a": 7.297, "c": 20.157}, "sites": [["Na", "3a", 0, 0, 0], ["Na", "6c", 0, 0, 0.3116], ["Sm", "3b", 0, 0, 0.5], ["Br", "18f", 0.0137, 0.3646, 0.252]], "relaxed_in": "r²SCAN+rVV10", "starting_structure": "a calculated one from the Open Quantum Materials Database"}, "values": {"stable_charges": null, "transition_levels": null, "formation_energy_with_fermi_level_at_valence_band_top_eV": null, "formation_energy_with_fermi_level_in_mid_gap_eV": null}, "ground_state": {"method": "r²SCAN+rVV10", "program": "our DFT code", "energy_above_hull_meV_per_atom": 38, "magnetic_order_without_4f_moments": "none"}, "notes_on_the_results": {"notes": ["The band edges are HSE06's, by our DFT code, 5.6 eV apart. Aligned by the mean electrostatic potential, HSE06's valence-band top lies 0.45 eV below r²SCAN+rVV10's, and its conduction-band bottom 0.29 eV above r²SCAN+rVV10's, whose gap is 4.85 eV with the supercell's settings. The 4f electrons of Sm are held in the core, so any band edge, level or trapping that they would bring is left out. Unless it is said below, a deep level stays put while those edges move, so its depth changes by that edge's shift.", "The defect's levels aren't settled, since at a charge of +3 the whole cell rearranged. Started from the same rearrangement, the perfect supercell gains nothing that matters in PBEsol, so the rearrangement is the defect's own, and reaches too far for this cell.", "The study goes on without counting those runs of the defect, so none of the numbers below is settled. As the Fermi level rises through the gap, the defect's charge goes from +1 to 0, then −1. (+1/0) lies 1.49 eV above the valence-band top and 4.09 eV below the conduction-band bottom. (0/−1) lies 1.88 eV above the valence-band top and 3.71 eV below the conduction-band bottom. A missing state could only deepen the acceptor level.", "At a charge of −1, it has 2 Na at 2.84 to 2.89 Å, 1 Sm at 2.88 Å and 2 Br at 3.33 to 3.37 Å, and one Br atom has moved 1.2 Å away from it. At a charge of 0, with one unpaired electron and 91% of the atoms' spin on three Br, it has 1 Sm at 2.89 Å, 3 Br at 2.97 to 3.52 Å and 2 Na at 3.08 to 3.51 Å, and 2 Br atoms have moved 0.6 to 0.7 Å away from it. At a charge of +1, it has 2 Br at 2.51 to 2.59 Å and 1 Na at 2.91 Å, and one Br atom has moved 0.9 Å off its site.", "Formation energy, not settled: 1.19 eV with the Fermi level in mid-gap (0.62 eV at the valence-band top and −1.60 eV at the conduction-band bottom), under the conditions of growth that favour the defect most, with a chemical potential, counted from the element at 0 K, of −1.08 eV for Br, in equilibrium with Br₂ gas at 1000 K and 1 bar. Under the conditions that favour it least, it costs 1.60 eV more. Where the energy is below zero, the defect would form until it had moved the Fermi level. The competing phases have Sm only as trivalent, so a real phase with another valence could raise the defect's least cost. These energies put the crystal 38 meV per atom above its competing phases of other formulas, so it is taken as level with them, which narrows the chemical potentials' range or fixes them.", "At a charge of 0 the defect can capture an electron from the conduction-band bottom, which frees 3.71 eV. Its luminescence isn't settled, since its levels aren't, so these numbers are only for information. The atoms then move, by 9.1 amu^½ Å in mass-weighted distance, and give 1.14 eV to phonons, so the emission peaks at 2.58 eV. Of that relaxation, 0.35 eV is the correction for the cell's size, mostly for the ions' polarisation beyond it. The motion and its forces are only those within the cell. By the forces that set off that motion, the phonons' mean energy is 17 meV, and so the Huang–Rhys factor is 67. That makes the band 0.33 eV wide at half its height in the cold, and 0.58 eV at 300 K. The two states' parabolas cross 1.5 eV up, which is the classical barrier to capture without light. Any error in HSE06's gap passes into these energies.", "At a charge of +3 at least one starting structure didn't settle, or rearranged the whole cell, and is left out.", "These further numbers aren't settled. Another state at a charge of +3 isn't counted, since the whole cell rearranged. If it is counted, then by r²SCAN+rVV10's own states, at +3, +2, +1, 0 and −1, the uncounted state at a charge of +3 misses being stable by 0.35 eV.", "The remaining notes are on the crystal's structure and ground state.", "Another structure of this formula, one built by analogy with a form of Na₃GdBr₆, in space group R3, lies 13 meV per atom below the crystal."], "on_the_method": {"known_error": "This sort of defect wasn't checked systematically, but donors' levels deeper than 0.1 eV were 0.4 eV from measured ones on average, and anion vacancies' 0.6 eV; formation energies were 0.5 eV off for Schottky and Frenkel pairs, nearly all in halides, and a like calculation of neutral oxygen vacancies was 0.8 eV off."}}, "run_times": {"this_property": ["Our DFT code, r²SCAN single point, 2 runs (10 atoms): 8 s (50 k-points) and 13 s (5×5×5 k-mesh) on 4 vCPUs (Intel Xeon).", "Our DFT code, r²SCAN single point with band energies, 4 runs (10 atoms): from 11 s (50 k-points, bands at 19 k-points) to 15 s (50 k-points, bands at 47 k-points) on 4 vCPUs (Intel Xeon), summing to 52 s.", "Our DFT code, HSE06 single point with band energies (10 atoms, 16 k-points, bands at 4 k-points): 45 s on 16 vCPUs (Intel Xeon).", "Our DFT code, r²SCAN DFPT Γ-point phonons, permittivity and Born charges with their ground state (10 atoms, 50 k-points, 72-point k-mesh for the field's response in a reduced basis, 256-point k-mesh for the sum of the electric susceptibility): 3.4 min on 16 vCPUs (Intel Xeon).", "pydefect, finite-size charge corrections, 21 runs: 2 to 3 s each on 4 vCPUs, summing to 51 s.", "Its runs, timed or not, include those on the perfect crystal, and any on an element, but not those behind its hull of competing phases."]}}